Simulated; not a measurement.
{"property": "adsorption energy", "adsorbate": "BuNH2", "adsorbate_name": "butylamine", "adsorbate_formula": "C4H11N", "surface": "bare Mo(110)", "series": ["Adsorption of ammonia and the primary amines, RNH2, on bare Mo(110), changing the group R", "Adsorption of butyl compounds, BuX, on bare Mo(110), changing the head group X", "Adsorption of BuNH2 on the close-packed faces of bare metals, changing the metal", "Adsorption of BuNH2 on the metals, nitrides and oxides that meet in selective deposition, changing the surface"], "definition": "The energy of the slab with one adsorbate, less those of the relaxed clean slab and the free adsorbate, so that a negative one means binding. It has no zero-point, thermal or spin–orbit term.", "method": "Plane-wave PAW DFT, with a dipole correction and Gaussian smearing of 0.2 eV, extrapolated to none. r²SCAN+rVV10 relaxed the slabs at a cutoff of 570 eV with a Γ-centred 3×3 mesh. rev-vdW-DF2 and vdW-DF2 each relaxed the lowest structure and its references again, with no search of its own (so a looser form may be lower in it) and with the slab scaled to its own lattice, at 510 eV (570 for vdW-DF2). The free adsorbate is in a box, at Γ with 0.01 eV of smearing, relaxed from a conformer that the learned potential OrbMol chose. The DFT code's cutoffs are the middle of a smooth edge, and its single points have its search for lower electronic states. The slab's runs have no spin.", "slab": "The slab was cut from the bulk crystal, with 4 atomic layers. The lowest 2 are held at the bulk's places. Its cell has 64 Mo, and one adsorbate on one side, which is 0.89 per nm².", "search": "The learned potential PET-MAD with D3 and another learned potential proposed poses from 240 starts and 48 further moves. DFT took a few steps in 10 trials, and went on to relax 4. The search was for the whole molecule, and didn't look for its reactions, whose products may lie much lower. Starts were put in contact, so a barrier may lie between the gas and a structure here.", "known_errors": "Against 16 measured energies of NH₃ and small organic molecules on Cu, Ag, Au and Pt, r²SCAN+rVV10 failed our check. It missed them by 0.22 eV on average (31% of their mean), always binding too strongly, and changes between like cases by 0.22 eV (42%). The other methods' errors in the energies were 11% in rev-vdW-DF2, 34% in vdW-DF2 and 55% in RPBE (4 cases). Against the RPA on its own structures, on Cu, Ru, Mo and TiN, r²SCAN+rVV10 bound molecules more strongly by 0.42 eV on average (44%, in 38 cases), and atoms and radicals by 0.45 eV (12%, in 17). rev-vdW-DF2 did so by 21% and 13%. In 70 random cases, two searches that were at least as thorough as this one differed by over 0.05 eV in five (by up to 1.2 eV, or about 50%), and in a sixth only one of them found a minimum with the molecule whole. So a lower structure is missed in a few per cent or more. In 25 cases, 1.3 to 2 times the area moved the energy by 0.02 eV on average (1%), and 0.19 at most. On ten metallic faces two more held layers moved CO's and O's energies by 0.06 eV on average (2%), and by 0.13 at most.", "adsorption_energy_eV": {"r²SCAN+rVV10": -1.65, "rev-vdW-DF2": -1.5, "vdW-DF2": -1.14}, "agreement": "The 3 functionals agree on the sign. They span 0.51 eV, or 31% of r²SCAN+rVV10's value.", "log10_of_the_desorption_rate_per_s": {"about": "Only an estimate, which takes the binding energy for the barrier. Its prefactor of 1e16 per second is assumed, and could be off by two or three powers of ten. Each 0.1 eV of error in the energy is about another, and r²SCAN+rVV10 mostly binds too strongly, so the true rate is probably higher, and may lie outside the range. A reaction may come first.", "150 °C": {"r²SCAN+rVV10": -4, "range_over_the_functionals": [-4, 2]}, "300 °C": {"r²SCAN+rVV10": 1, "range_over_the_functionals": [1, 6]}}, "in_r²SCAN+rVV10": {"geometry": {"about": "A bond here is a distance within 0.4 Å of the sum of two covalent radii, or 0.3 Å with H.", "binding": "Its N is bonded to 1 Mo of the surface.", "bonds_to_the_surface": {"adsorbate N (which had bonds to 1 C and 2 H) to surface Mo": {"ang": [2.31], "bond_index_ICOBI": [0.35]}}, "height_of_its_lowest_N_over_the_outermost_Mo_ang": 2.43, "its_most_changed_bonds_free_and_adsorbed_ang": {"C–N": [[1.461, 1.483]], "C–C": [[1.526, 1.512], [1.524, 1.52], [1.523, 1.52]], "C–H": [[1.097, 1.111], [1.092, 1.096], [1.095, 1.099], [1.095, 1.099]]}, "angles_free_and_adsorbed_deg": {"at its bonded N": [[106.0, 109.8, 109.9], [106.4, 109.6, 109.7]]}, "largest_move_in_the_slab_but_for_H_ang": {"Mo": 0.13}, "shortest_distance_to_its_periodic_images_ang": 4.82}, "parts_of_the_energy_eV": {"straining_the_slab": 0.1, "straining_the_adsorbate": 0.06, "between_its_periodic_images_without_the_slab": 0.0, "joining_the_two_in_those_shapes": -1.81}, "rVV10's_term_within_the_whole_eV": -0.48, "bader_charges_e": {"net_on_the_adsorbate's_atoms": -0.01, "at_its_closest_bonds_before_and_after": {"adsorbate N (which had bonds to 1 C and 2 H)": [-1.04, -1.11], "surface Mo": [-0.07, 0.2]}}, "dipole_of_the_free_adsorbate_debye": 1.37, "work_function_clean_and_covered_eV": [4.74, 3.66], "d_band_centre_of_the_clean_site_from_the_fermi_level_eV": {"Mo": -0.22}, "structure": {"about": "In Å, from the slab's nearest atom, with z along the outward normal.", "cell_ang": [[10.891, 0.0, 0.0], [-3.63, 10.268, 0.0], [0.0, 0.0, 28.0]], "adsorbate": ["C 1.30 -1.71 3.95", "C 1.47 -0.20 3.79", "C 0.20 0.48 3.30", "C 0.34 1.98 3.19", "N -0.79 2.58 2.45", "H 0.53 -1.94 4.69", "H 0.99 -2.16 3.00", "H 2.23 -2.18 4.25", "H 1.78 0.25 4.74", "H 2.28 0.01 3.08", "H -0.65 0.22 3.93", "H -0.05 0.05 2.30", "H 0.41 2.41 4.20", "H 1.26 2.24 2.66", "H -0.83 3.58 2.64", "H -1.67 2.19 2.79"], "nearest_atoms_of_the_slab": ["Mo 0.00 0.00 0.00", "Mo -0.90 2.58 0.14", "Mo 1.84 2.58 -0.01", "Mo 0.92 -2.57 0.01", "Mo 2.75 0.00 0.00", "Mo -1.80 5.15 -0.01", "Mo -3.63 2.57 0.00", "Mo -2.74 0.00 0.00", "Mo 0.92 5.16 0.00", "Mo -1.81 -2.57 0.01"]}}, "as_the_other_functionals_relaxed_it": {"rev-vdW-DF2": {"lattice_longer_by_percent": 0.1, "bond_from_its_N_to_Mo_ang": 2.31}, "vdW-DF2": {"lattice_longer_by_percent": 2.7, "bond_from_its_N_to_Mo_ang": 2.41}}, "orbital_levels_from_the_vacuum_eV": {"about": "An empty level within 1.2 eV of the vacuum is left out.", "r²SCAN+rVV10": {"free_adsorbate": {"highest_filled": -5.62}}}, "runs_below": "They are those on the slab with its adsorbate, and any that ran out of memory. The references' had like inputs, and are left out with their warnings. The first steps were stopped after six on purpose, which the DFT code can call a failure.", "run_times": ["relaxations with a learned potential, and not DFT (80 atoms): 32 s on one shared H100.", "search for poses with the learned potential PET-MAD-S 1.6.0 and D3 (80 atoms): 966 s on 16 vCPUs (AMD EPYC).", "r²SCAN+rVV10 first steps from several poses in the DFT code, 3 runs (80 atoms): 1,134 to 2,360 s each on 8 vCPUs (AMD EPYC).", "r²SCAN+rVV10 relaxation, 4 runs (80 atoms): 232 to 1,657 s each on 8 vCPUs (AMD EPYC).", "run in the DFT code that needed more memory, 2 runs: 310 to 660 s each on 8 vCPUs (AMD EPYC).", "r²SCAN+rVV10 single point (80 atoms): 471 s on 16 vCPUs (AMD EPYC).", "r²SCAN+rVV10 single point, 2 runs (80 atoms): 426 to 453 s each on 8 vCPUs (AMD EPYC).", "rev-vdW-DF2 relaxation (80 atoms): 977 s on 8 vCPUs (AMD EPYC).", "rev-vdW-DF2 single point (80 atoms): 131 s on 8 vCPUs (AMD EPYC).", "vdW-DF2 relaxation (80 atoms): 1,634 s on 8 vCPUs (AMD EPYC).", "vdW-DF2 single point (80 atoms): 68 s on 16 vCPUs (AMD EPYC)."]}